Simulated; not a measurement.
{"material": "amorphous Ca₆₈Ti₂₀Fe₁₂", "nominal_atomic_percent": {"Ca": 68.0, "Fe": 12.0, "Ti": 20.0}, "how_its_cells_were_made": "The learned potential PET-OMat-S 1.0 cooled 6 melts of about 100 atoms (starting temperature 1600 to 1700 K) at 18 to 19 K/ps, with its pressure corrected to DFT's, to 45% of their starting temperature, and then to 300 K in a few ps. VASP, in r²SCAN at one k-point, with collinear spin from a ferromagnetic start, then relaxed each glass's atoms and volume at 0 K. So fast a quench leaves more disorder than a real glass has, and the composition may really crystallise or unmix.", "caution": "Some of these results are doubtful; see the notes after them.", "cell": "Number 4 of 6. One cell's values scatter about the glass's.", "atoms_in_the_cell": {"Ca": 68, "Fe": 12, "Ti": 20}, "structure": {"method": "A learned potential's quench, relaxed in r²SCAN by VASP.", "cubic_cell_side_angstrom": 15.114, "positions_angstrom": {"Ca": [[3.03, 1.89, 3.04], [8.79, 5.75, 5.62], [5.36, 7.67, 4.92], [6.52, 11.22, 11.52], [12.4, 1.07, 12.12], [0.14, 11.01, 14.89], [1.31, 0.84, 6.66], [7.39, 15.03, 2.55], [5.96, 8.88, 8.56], [4.06, 13.63, 1.31], [14.35, 7.93, 1.35], [7.05, 12.25, 7.65], [8.95, 14.95, 6.07], [9.2, 1.19, 14.23], [2.84, 9.84, 2.56], [0.17, 9.65, 4.92], [12.18, 12.73, 10.39], [5.63, 2.28, 0.43], [2.33, 7.81, 14.35], [6.14, 14.37, 13.36], [4.44, 14.32, 9.72], [6.51, 2.66, 11.58], [1.54, 6.23, 3.76], [9.76, 12.07, 3.66], [13.96, 6.09, 13.16], [10.9, 6.52, 0.37], [0.11, 14.94, 0.18], [11.67, 8.85, 3.96], [7.47, 5.43, 14.34], [12.57, 2.99, 0.28], [3.02, 12.14, 13.19], [2.53, 7.63, 7.15], [9.02, 2.79, 8.76], [10.95, 11.78, 7.3], [6.02, 5.28, 8.34], [1.46, 13.35, 3.9], [9.12, 3.63, 2.18], [2.62, 10.45, 10.09], [11.97, 13.27, 14.11], [5.71, 7.52, 12.03], [13.02, 14.28, 5.53], [1.05, 4.05, 0.68], [8.61, 9.24, 6.08], [3.72, 4.52, 13.23], [6.16, 11.45, 3.78], [3.02, 2.97, 9.53], [4.86, 14.77, 5.59], [10.51, 4.44, 12.4], [2.9, 0.93, 13.11], [13.35, 12.09, 2.64], [8.84, 14.18, 10.58], [8.35, 12.23, 0.14], [14.44, 1.8, 3.51], [3.28, 4.13, 6.05], [0.12, 3.27, 11.87], [6.56, 2.94, 4.79], [14.97, 12.02, 7.98], [0.47, 15.06, 10.26], [4.75, 5.72, 1.81], [11.16, 0.15, 2.27], [8.14, 8.27, 2.23], [12.19, 0.77, 8.48], [2.26, 6.57, 10.5], [12.91, 5.27, 3.72], [11.01, 2.76, 5.43], [3.51, 11.23, 6.42], [5.51, 9.9, 0.03], [11.26, 10.05, 0.31]], "Fe": [[8.79, 7.03, 12.45], [14.69, 10.46, 10.41], [12.7, 10.04, 9.3], [0.93, 5.1, 7.79], [12.34, 5.72, 10.47], [10.51, 7.2, 10.54], [12.57, 7.32, 8.47], [10.92, 9.88, 10.75], [9.13, 10.93, 9.68], [8.52, 7.16, 8.57], [13.73, 2.28, 6.55], [13.41, 8.78, 13.63]], "Ti": [[0.26, 9.09, 12.05], [12.84, 4.56, 7.4], [13.06, 8.04, 10.8], [12.46, 3.56, 9.88], [0.03, 3.98, 5.87], [13.05, 9.23, 7.1], [10.53, 8.68, 8.56], [9.72, 10.96, 12.28], [0.01, 12.15, 11.85], [14.89, 3.04, 8.57], [8.43, 8.9, 13.8], [8.27, 5.79, 10.59], [11.67, 6.9, 6.44], [14.52, 6.74, 6.71], [0.01, 8.66, 8.97], [14.46, 5.78, 9.47], [8.52, 8.69, 10.75], [11.02, 8.23, 12.72], [10.49, 5.69, 8.64], [12.86, 10.46, 12.25]]}}, "density": {"method": "The volume that VASP's r²SCAN gave after the learned potential's quench.", "known_error": "Against 31 measured amorphous metals it was 3% high on average, and its root-mean-square error in a change was 9%.", "g_per_cm3": 2.09}, "notes_on_the_results": {"caution": ["Some or all of this alloy's cells have partly unmixed, into domains about as wide as a cell. So the values can depend on the cell's size, and needn't be a uniform glass's."]}}